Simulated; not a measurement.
{"formula": "MnIn3O6", "space_group": "R-3", "property": "dielectric response", "method": {"name": "r²SCAN+U (U = 1.7 eV on Mn) finite displacements for the vibrations and the Born charges, by forces and Berry phases, and HSE06 perturbation theory for the electronic permittivity, at 0 K, in its magnetic order", "program": "dft", "known_error": "In our tests of this method on magnetic insulators in which HSE06 gave a value, most of them with a U, the electronic permittivity was typically 5% from the measured one (12 crystals, whose mean errors reached 10%), and the static one typically 7% (15, many measured at room temperature, whose mean errors reached 21%)."}, "notes": ["Perturbation theory here doesn't take r²SCAN with spin, so the electronic permittivity is HSE06's, on the same structure.", "The indices and the reflectance, at normal incidence, hold well below the gap and above the vibrations, and the polarisability is by Clausius and Mossotti's relation. A single permittivity is a mean over directions, and the single index and the reflectance follow from the mean electronic permittivity. The principal indices are listed lowest first, and the birefringence is their spread.", "Tensors have x along a and y in the plane of a and b, and a Born tensor is that of the atom at its site's listed position, with a row for each direction of the field. An element's sites are numbered in the structure's order.", "The listed frequencies are harmonic, at Γ and transverse, with each degenerate set given once. Stability away from Γ wasn't calculated.", "The remaining notes are on the crystal's structure and ground state.", "In our tests on oxides of divalent Mn or Ni, the gap in r²SCAN with a U was mostly too narrow, by up to 1.8 eV.", "r²SCAN+U can choose the wrong magnetic order, or give one to a crystal that really has none."], "caution": "Some of these results are doubtful; see the notes after them.", "values": {"static_permittivity": 12.4, "electronic_permittivity": 4.73, "ionic_permittivity": 7.72, "refractive_index": 2.18, "principal_refractive_indices": [2.174, 2.174, 2.18], "birefringence": 0.006, "reflectance_below_the_gap": 0.137, "electronic_polarisability_Å3_per_formula_unit": 16.5, "static_permittivity_tensor": [[13.2, 0, 0], [0, 13.2, 0], [0, 0, 11.0]], "electronic_permittivity_tensor": [[4.72, 0, 0], [0, 4.72, 0], [0, 0, 4.75]], "born_charges_e": [{"site": "Mn1", "mean": 3.85, "tensor": [[3.49, -0.07, 0], [0.07, 3.49, 0], [0, 0, 4.56]]}, {"site": "Mn2", "mean": 2.43, "tensor": [[2.66, 0.15, 0], [-0.15, 2.66, 0], [0, 0, 1.98]]}, {"site": "In", "mean": 3.36, "tensor": [[3.5, -0.19, 0], [-0.18, 3.18, 0.36], [-0.28, 0.21, 3.4]]}, {"site": "O1", "mean": -2.2, "tensor": [[-2.15, -0.19, 0.03], [-0.04, -1.92, -0.18], [0.17, 0.02, -2.53]]}, {"site": "O2", "mean": -2.2, "tensor": [[-1.95, 0.36, -0.35], [0.23, -2.71, 0.96], [-0.24, 0.87, -1.95]]}], "infrared_active_frequencies_cm-1": [104, 106, 148, 162, 174, 253, 260, 271, 317, 324, 349, 380, 406, 416, 450, 457, 499, 527, 551, 601], "permittivity_that_each_adds": [0.04, 0.08, 0.14, 0.0, 0.02, 0.13, 2.0, 0.7, 0.93, 0.0, 1.14, 0.02, 0.35, 0.19, 0.67, 0.65, 0.16, 0.42, 0.01, 0.06], "other_optical_frequencies_cm-1": [125, 140, 145, 171, 207, 227, 268, 306, 329, 369, 384, 400, 429, 486, 541, 599, 603, 624], "highest_polar_longitudinal_frequency_cm-1": 663}, "structure": {"cell": {"a": 9.092, "c": 10.446}, "sites": [["Mn", "3a", 0, 0, 0], ["Mn", "3b", 0, 0, 0.5], ["In", "18f", 0.0428, 0.268, 0.2053], ["O", "18f", 0.0232, 0.221, 0.4025], ["O", "18f", 0.0311, 0.1801, 0.886]], "relaxed_in": "r²SCAN+U (U = 1.7 eV on Mn)", "starting_structure": "a calculated one from the Alexandria database"}, "ground_state": {"method": "r²SCAN+U", "program": "dft", "energy_above_hull_meV_per_atom": 48, "magnetic_order": "ferromagnetic"}, "notes_on_the_results": {"notes": ["Of the 7.72 that the ions add to the mean permittivity, 2.00 comes from the vibration at 260 cm⁻¹ (kinetic energy 43% Mn, 29% O and 28% In), 1.14 from that at 349 cm⁻¹ (84% O) and 0.93 from that at 317 cm⁻¹ (81% O). The lowest vibration that adds 0.1 or more is at 148 cm⁻¹ (61% In and 30% Mn), and adds 0.14. The polar vibrations' mean frequency, weighted by what each adds and taken over inverse squares, is 299 cm⁻¹.", "The lowest optical vibration's kinetic energy is 74% In, 16% Mn and 10% O, and the highest one's 99% O.", "Where the gap without exact exchange is narrow or closed, as it is here, HSE06's electronic permittivity can be far off.", "The structure's symmetry forbids piezoelectricity.", "For comparison, the crystal was relaxed again and calculated wholly in PBEsol, with a U of 3.9 eV on Mn. Its volume there is 0.2% larger. Its gap on the k-mesh is then 0.30 eV. That gives a mean electronic permittivity of 7.05 and a static one of 14.7, with the lowest vibration at 100 cm⁻¹. That relaxation, and any run in PBEsol with phonons or Berry phases, count in this record's times, but not in its values."]}, "run_times": {"this_property": ["r²SCAN+U finite-difference Γ-point phonons with their ground state (20 atoms, 160 k-points, spin-polarised): 18 min on 16 vCPUs (Intel Xeon).", "r²SCAN+U single point with Berry-phase polarisation, 21 runs (20 atoms, 6×6×6 k-mesh, spin-polarised): 8 s to 2.3 min each on 16 vCPUs, summing to 26 min.", "HSE06 single point (20 atoms, 54 k-points, spin-polarised): 2.2 min on 16 vCPUs (AMD EPYC).", "HSE06 DFPT permittivity and Born charges with their ground state (20 atoms, 54 k-points, further k-points of its own for the field's response, spin-polarised): 8.7 min on 32 vCPUs (Intel Xeon).", "PBEsol+U single point, 12 runs (20 atoms, spin-polarised): from 6 s (3×3×3 k-mesh, light settings) to 40 s (54 k-points) on 4 vCPUs, summing to 4.8 min.", "PBEsol+U single point (20 atoms, 160 k-points, spin-polarised): 14 s on 16 vCPUs (Intel Xeon).", "PBEsol+U search for the lowest filling of the orbitals, 2 runs (20 atoms, 3×3×3 k-mesh, spin-polarised, light settings): 13 to 18 s each on 4 vCPUs (Intel Xeon).", "PBEsol+U relaxation (20 atoms, 81 k-points, spin-polarised, 7 steps): 25 s on 16 vCPUs (Intel Xeon).", "PBEsol+U single point with band energies, 2 runs (20 atoms, 160 k-points, spin-polarised): 10 s (bands at 13 k-points) and 38 s (bands at 79 k-points) on 16 vCPUs (Intel Xeon).", "PBEsol+U DFPT Γ-point phonons, permittivity and Born charges with their ground state (20 atoms, 160 k-points, further k-points of its own for the field's response, spin-polarised): 5.5 min on 16 vCPUs (Intel Xeon).", "Together these used 19 vCPU-hours."]}}